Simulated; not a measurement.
{"material": "amorphous Sb₁₈Se₅₁Te₃₁", "family": "infrared chalcogenide glasses", "design": {"base": "Se", "second": "Te", "second_percent": 31, "third": "Sb", "third_percent": 18, "fourth": null, "fourth_percent": 0}, "nominal_atomic_percent": {"Sb": 18.0, "Se": 51.0, "Te": 31.0}, "method": "One cell of this glass. A learned potential (a NEP) made a melt of about 100 atoms at 1400 K. The DFT code then cooled it on r²SCAN+rVV10's own forces, from 1200 to 300 K at 14 K/ps under 0.3 GPa, at Γ, with large-core PAW datasets, a cutoff of 300 eV, a smearing of 0.15 eV, steps of 10 fs and a loose convergence of the electrons. It then relaxed the atoms and the volume at 0 K, with its usual datasets. One cell's values scatter about the glass's. The load was chosen to bring six trial glasses near their measured densities when a learned potential cooled them. So fast a quench leaves more disorder than a real glass has, and the composition may really crystallise or unmix. The DFT code calculated the cells in r²SCAN+rVV10 at Γ, without spin. A cell counts as relaxed if no force is over 0.15 eV/Å. A learned potential proposes how the ions follow a strain or a field, and directions in which it slides are pinned. That can leave one cell's modulus a fifth too high. The moduli are Voigt's averages, an upper bound. Neighbours are counted within 0.4 Å of the sum of their covalent radii but not across four-membered rings, and their means are over the atoms. The mean bond length averages each kind of bond's median. The formation energy is from the elements' crystals, in the same build and at the same cutoff but on their own k-meshes, with no correction. The electrons' responses are plain r²SCAN's. ε∞ and the Born charges are by perturbation theory, on a shifted 2×2×2 mesh. The spectrum is the DFT code's, of independent electrons on a 2×2×2 mesh, with the empty bands raised by HSE06's shift. Tauc's line is fitted where α is 100,000 to 400,000 per cm. The index is at 1550 nm, from that spectrum alone. The index leaves out the defects' absorption, below the Tauc gap or under 0.25 eV in r²SCAN. From that cut up to the foot of the range of Tauc's fit, or to 0.2 eV above the cut if that is higher, ε₂ is capped by a curve of Tauc's form, (1 − cut/E)², which is scaled to meet the spectrum there, so that ε₂ falls to zero with no step. That shape is a choice. The cut, and the share of ε₂ that the cap keeps, are the whole glass's. A nearly gapless cell's index can be a fifth from the others'. In plain r²SCAN this cell's gap is 0.81 eV at Γ, but 0.69 eV on the spectrum's mesh, so a gap at Γ overstates its band gap.", "check_against_measurements": "None of these values has been checked against measurements.", "atoms_in_the_cell": {"Sb": 18, "Se": 51, "Te": 31}, "density_g_per_cm3": 5.17, "youngs_modulus_gpa": null, "mean_coordination": 2.28, "mean_bond_length_angstrom": 2.622, "formation_energy_ev_per_atom": -0.028, "static_dielectric_constant": 20.173, "refractive_index": 3.395, "tauc_gap_ev": 1.052, "bulk_modulus_gpa": null, "shear_modulus_gpa": null, "electronic_dielectric_constant": 11.259, "hse06_gap_between_levels_at_gamma_ev": 1.18, "failures": [], "structure_relaxed_by_dft": {"cubic_cell_side_angstrom": 14.84, "positions_angstrom": {"Sb": [[11.945, 6.863, 2.992], [13.842, 8.301, 10.611], [13.646, 5.606, 13.221], [7.647, 3.558, 0.55], [9.496, 11.293, 6.118], [6.73, 1.571, 11.931], [3.411, 2.088, 4.756], [0.844, 11.181, 13.003], [2.872, 10.53, 1.77], [9.236, 10.376, 2.306], [11.186, 4.117, 0.346], [2.479, 6.661, 11.797], [0.503, 6.407, 7.277], [11.34, 11.702, 11.958], [7.524, 7.921, 6.887], [4.668, 5.009, 6.973], [10.784, 3.4, 10.498], [8.822, 14.208, 0.29]], "Se": [[9.922, 11.425, 9.791], [1.616, 8.792, 10.614], [11.986, 13.899, 8.71], [1.768, 7.75, 5.382], [13.602, 8.241, 13.216], [7.422, 8.544, 10.291], [10.213, 9.106, 4.749], [5.231, 10.088, 2.936], [9.107, 14.286, 12.556], [3.748, 4.668, 4.571], [12.144, 14.655, 0.189], [9.735, 2.246, 1.42], [1.714, 6.956, 14.304], [11.462, 2.295, 6.187], [5.303, 6.792, 0.804], [3.323, 11.977, 12.876], [4.927, 7.605, 6.806], [13.584, 10.925, 10.75], [3.097, 13.12, 1.892], [11.585, 11.223, 1.371], [13.633, 9.719, 5.212], [6.663, 0.734, 0.628], [3.872, 10.087, 14.162], [14.085, 8.197, 2.271], [0.245, 11.856, 0.697], [4.495, 13.087, 5.587], [5.95, 5.257, 10.205], [4.539, 0.406, 9.399], [8.586, 12.372, 3.81], [7.544, 11.789, 0.469], [8.307, 3.461, 12.829], [3.42, 5.501, 0.271], [1.296, 2.18, 6.349], [7.196, 10.544, 6.995], [12.753, 4.491, 2.435], [14.652, 13.514, 12.297], [0.643, 0.245, 5.125], [2.488, 14.32, 10.15], [7.424, 2.106, 9.502], [8.488, 14.561, 6.872], [5.497, 1.484, 6.209], [0.321, 5.357, 11.071], [7.216, 4.039, 3.754], [5.776, 13.358, 8.718], [11.492, 5.652, 11.736], [13.272, 2.835, 9.776], [12.342, 6.458, 5.577], [9.29, 5.801, 0.669], [14.38, 11.693, 4.205], [2.371, 4.843, 8.238], [14.017, 4.761, 5.79]], "Te": [[7.461, 6.532, 11.878], [6.547, 1.5, 3.839], [7.856, 7.918, 4.048], [10.441, 0.247, 5.226], [9.475, 0.423, 9.141], [10.213, 5.501, 8.683], [5.248, 9.904, 10.623], [1.273, 3.07, 2.028], [8.337, 4.44, 7.018], [1.077, 13.539, 8.204], [3.303, 10.768, 5.462], [2.962, 0.645, 13.581], [11.703, 0.794, 12.698], [2.058, 10.982, 7.925], [4.672, 3.649, 11.68], [6.583, 12.305, 10.922], [9.641, 4.324, 4.522], [12.218, 12.73, 3.338], [10.943, 9.421, 8.584], [1.131, 6.75, 3.154], [13.505, 10.348, 7.713], [14.023, 2.345, 13.623], [5.304, 13.24, 3.19], [4.896, 7.525, 3.267], [14.37, 1.112, 2.948], [14.817, 14.353, 14.729], [13.197, 1.075, 7.92], [10.474, 9.328, 13.324], [7.831, 10.184, 13.302], [3.594, 1.814, 1.197], [1.59, 2.638, 12.25]]}}, "notes_on_the_results": {"why_null": "Values of youngs_modulus_gpa, bulk_modulus_gpa and shear_modulus_gpa that aren't known to be sound are left out."}, "run_times": ["melt and quench on a learned NEP in LAMMPS, and an anneal on PET-MAD-S 1.6, of which only 4 hot melts are used here, 6 runs (100 atoms): 920 to 1,079 s each on 4 vCPUs (AMD EPYC).", "r²SCAN+rVV10 dynamics in the DFT code, for one of a quench's four stages, 16 runs (100 atoms): 186 to 464 s each on one H100.", "r²SCAN+rVV10 relaxation, 4 runs (100 atoms): 153 to 669 s each on 8 vCPUs (Intel Xeon).", "r²SCAN optical spectrum and HSE06 levels in the DFT code, 4 runs (100 atoms): 168 to 188 s each on 16 vCPUs (AMD EPYC).", "r²SCAN+rVV10 elastic constants in the DFT code, with the ions' moves proposed by the learned potential PET-MAD-S 1.6, 4 runs (100 atoms): 190 to 328 s each on 16 vCPUs (AMD EPYC, Intel Xeon).", "r²SCAN response to a field in the DFT code, 4 runs (100 atoms): 23 to 26 s each on one H100.", "r²SCAN+rVV10 force constants in the DFT code, along moves proposed by the learned potential PET-MAD-S 1.6, 4 runs (100 atoms): 141 to 552 s each on 16 vCPUs (AMD EPYC, Intel Xeon)."]}